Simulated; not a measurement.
{"formula": "Zr3SiO8", "space_group": "I-42m", "property": "point defect", "of": {"defect": "Al on Si's site"}, "method": {"name": "HSE06 supercell at one k-point, with the atoms held where r²SCAN left them after a search in PBEsol, and corrected for its size", "program": "VASP 6.6.1, with our DFT code for the band gap and the permittivities, and pydefect 0.10.1 for the correction", "known_error": "Only two deep acceptors' levels were checked, which were 0.06 and 0.13 eV deeper than measured."}, "notes": ["Charges from +3 to −1 were calculated, in a supercell of 96 atoms whose images lie 9.9 Å apart. There, at one mean-value k-point, away from Γ, VASP relaxed twelve defect structures with PBEsol, and then, with r²SCAN, the best at each charge that the defect held. A relaxation stops, often at its first step in the second functional, once it is predicted to gain under 4 meV more in the first or 8 meV in the second, and that gain is counted. One that runs out of steps may have up to 50 meV left. The size correction (after Kumagai and Oba) uses a static permittivity of 16 to 24 by axis.", "This Al has no valence electron left to give once the defect's charge is −1, so at +1 the further holes are on the host's atoms, some of which may have formed a new bond. Only the nearest neighbours are listed, so longer bonds may be left out.", "The remaining notes are on the crystal's structure and ground state.", "The gap in r²SCAN is typically 20 to 30% too narrow, by our tests."], "caution": "Some of these results are doubtful; see the notes after them.", "values": {"host_band_gap_eV": 5.66, "stable_charges": [1, -1], "transition_levels": [{"charges": "+1/-1", "above_valence_band_eV": 0.86, "below_conduction_band_eV": 4.8}]}, "structure": {"cell": {"a": 4.966, "c": 10.455}, "sites": [["Zr", "2a", 0, 0, 0], ["Zr", "4d", 0, 0.5, 0.25], ["Si", "2b", 0, 0, 0.5], ["O", "8i", 0.1893, 0.1893, 0.1613], ["O", "8i", 0.201, 0.201, 0.4161]], "relaxed_in": "r²SCAN", "starting_structure": "a calculated one from the Open Quantum Materials Database"}, "ground_state": {"method": "r²SCAN", "program": "our DFT code", "energy_above_hull_meV_per_atom": 47, "magnetic_order": "none"}, "notes_on_the_results": {"notes": ["VASP then ran HSE06 on three of the defect's structures and on the perfect cell, with the atoms held. Those are the states that were stable in r²SCAN or might become so, and the hybrid hasn't tested any other charge. The valence-band top is the perfect cell's highest level, moved by r²SCAN's step from its k-point to the true top, and the gap of 5.7 eV is HSE06's by our DFT code.", "As the Fermi level rises through the gap, the defect's charge goes from +1 to −1. (+1/−1) lies 0.86 eV above the valence-band top and 4.80 eV below the conduction-band bottom. It takes more than one electron at once (negative U), and there the charge 0 lies 0.44 eV higher.", "Counting from the valence-band top, the study from r²SCAN's energies, in the same gap, has (+1/−1) at 0.80 eV.", "At a charge of −1, it has 4 O at 1.79 Å, where Si had 4 O at 1.66 Å. At a charge of +1, it has 5 O at 1.73 to 2.04 Å, where Si had 4 O at 1.66 Å, and lies 0.4 Å off the site.", "HSE06 often makes so wide a gap too narrow, by a few tenths of an eV or, in the widest, by over 2 eV, so levels may lie further from one edge or both than is given, and one just inside the true gap may be missed."]}, "run_times": {"this_property": ["Our DFT code, r²SCAN single point (12 atoms, 75 k-points): 5 s on 4 vCPUs (Intel Xeon 6975P-C).", "Our DFT code, HSE06 single point with band energies (12 atoms, 75 k-points, bands at 4 k-points): 84 s on 16 vCPUs (AMD EPYC).", "Our DFT code, r²SCAN single point with band energies (12 atoms, 147 k-points, bands at 4 k-points): 6 s on 4 vCPUs (Intel Xeon 6975P-C).", "Our DFT code, r²SCAN DFPT Γ-point phonons, permittivity and Born charges with their ground state (12 atoms, 75 k-points, further k-points of its own for the field's response): 13 s on 16 vCPUs (AMD EPYC).", "pydefect, finite-size charge corrections, 20 runs: 2 to 4 s each on 4 vCPUs, summing to 55 s.", "Its runs, timed or not, include those on the perfect crystal, and the semilocal search for the defect's structures."]}}